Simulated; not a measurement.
{"formula": "La2CrPd3As4", "space_group": "P-4m2", "property": "orbital make-up of the electronic states", "method": {"name": "r²SCAN, with Löwdin's projections of the states", "program": "our DFT code", "known_error": "In our tests on 61 crystals, our DFT code and VASP agreed within 0.05 eV on a centre and 1 point on a share nine times in ten, but another choice of orbitals often changes a share by 10 to 60% of itself, and typically moves a centre by 0.1 eV, or by 0.3 for an early metal's d and 0.7 for a metal's p."}, "notes": ["Our DFT code projects the states on free atoms' orbitals, made orthogonal by Löwdin's method, and our own script averages over energy, so counts and shares are approximate.", "A shell's centre is the mean energy of the middle 80% of its filled states, over all its element's atoms, and its marks are the means around their 10% and 90% points. Its count includes its share of the bonds, so a formally empty shell has one too.", "Energies are from the Fermi level, and states are counted down to −12 eV, or −17 for La 5d, Cr 3d, As 4s and As 4p. A shell may have gaps between its marks, so its centre is a mean and needn't be a level. Weight in a distant band can pull a mark far out, and the centre too.", "Densities of states are of both spins, and are converged to about 5%, except beside narrow peaks and in dips. Those at the Fermi level are averaged over about 0.1 eV, so beside a steep edge they take in its tail.", "The rest of the states lies in shells that aren't named, such as most elements' outer s, or in no orbital, as between the atoms. Most metals' empty p shells aren't projected on, so their neighbours' counts and shares take in part of that weight.", "The d shell of La is wide enough to take in part of the neighbours' states, so its weight in the filled states and at the Fermi level can be too high.", "The f shell of La is empty in the free atom, so its count is mixed in from other states, and its weight in the filled states and at the Fermi level depends much on the projection.", "The remaining notes are on the crystal's structure and ground state.", "r²SCAN puts the magnetic metals Cr, Fe and Co too low in energy beside many of their compounds, so one that has been made can seem unstable, most of all where that element is among its competing phases.", "r²SCAN can give a metal moments that are too large, or that the real one lacks, and can choose the wrong order."], "structure": {"cell": {"a": 4.443, "c": 10.065}, "sites": [["La", "2g", 0, 0.5, 0.2576], ["Cr", "1a", 0, 0, 0], ["Pd", "1b", 0.5, 0.5, 0], ["Pd", "2g", 0, 0.5, 0.6173], ["As", "1c", 0.5, 0.5, 0.5], ["As", "1d", 0, 0, 0.5], ["As", "2g", 0, 0.5, 0.8668]], "relaxed_in": "r²SCAN", "starting_structure": "a calculated one from the Alexandria database"}, "values": {"filled_shells": {"La 5d": {"electrons_per_atom": 2.1, "centre_eV": -2.93, "lower_mark_eV": null, "upper_mark_eV": -0.6}, "La 4f": {"electrons_per_atom": 0.2, "centre_eV": -1.94, "lower_mark_eV": -5.1, "upper_mark_eV": -0.3}, "Cr 3d": {"electrons_per_atom": 4.9, "centre_eV": -1.92, "lower_mark_eV": -4.1, "upper_mark_eV": -0.5}, "Pd 4d": {"electrons_per_atom": 9.2, "centre_eV": -3.74, "lower_mark_eV": -5.5, "upper_mark_eV": -1.8}, "As 4s": {"electrons_per_atom": 1.6, "centre_eV": -11.59, "lower_mark_eV": -12.7, "upper_mark_eV": -5.9}, "As 4p": {"electrons_per_atom": 3.6, "centre_eV": -3.84, "lower_mark_eV": -6.1, "upper_mark_eV": -1.0}}, "states_at_the_fermi_level_per_eV_per_atom": 0.35, "mean_states_per_eV_per_atom_in_ranges_from_the_fermi_level": {"−1.5 to 0 eV": 0.5, "−0.3 to 0 eV": 0.34, "0 to 0.3 eV": 0.35, "0 to 1.5 eV": 0.46}, "shares_at_the_fermi_level_percent": {"As 4p": 33, "Pd 4d": 22, "La 5d": 17, "Cr 3d": 15, "La 4f": 5, "As 4s": 4, "the rest": 5}, "states_at_the_fermi_level_per_eV_per_atom_of_its_element": {"La 5d": 0.29, "La 4f": 0.084, "Cr 3d": 0.51, "Pd 4d": 0.25, "As 4s": 0.033, "As 4p": 0.29}}, "ground_state": {"method": "r²SCAN", "program": "our DFT code", "energy_above_hull_meV_per_atom": 56, "magnetic_order": "ferromagnetic"}, "notes_on_the_results": {"notes": ["Part of La 5d lies far down, among the s bands, which pull its lower mark down to −8.8 eV, so that isn't given as a value.", "Within 1.5 eV of the Fermi level the density of states, per eV and atom and averaged over about 0.1 eV, is highest (0.94) at the upper end of that range. Within 1.5 eV of the Fermi level it is lowest (0.31) at +0.65 eV."]}, "run_times": {"this_property": ["Our DFT code, r²SCAN single point with density of states (10 atoms, 256 k-points, 1,575-point k-mesh for the density of states, spin-polarised): 75 s on 16 vCPUs (AMD EPYC)."]}}